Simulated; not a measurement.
{"series": "on Ge(100)-(2×1), with one OH and one H on each dimer, and every OH on the same side of the row: MCl₄ binds at O–H and loses Cl as HCl", "what_changes": "the central atom M", "about": "These values are gathered from the members' own records, and the series may have further members that aren't given here. A pair of members is compared in the methods that have both. The methods disagree on it if two put it in opposite orders, each by more than any stated margin, and it's otherwise too close to tell if one is within that margin. Signs are counted likewise. A percentage is null where the mean size is within the margin. Agreement between methods doesn't show that they're right.", "quantities": [{"quantity": "the barrier from the lowest earlier minimum on the surface to the saddle, in eV", "methods_and_checks": [{"for": ["Hf", "Zr"], "about": "Plane-wave PAW DFT on slabs in the DFT code, with no zero-point terms. A learned potential proposed the structures, r²SCAN+rVV10 converged them, and any other method is a single point on those. This sort of step missed our check against measurements. Against 4 measured apparent activation energies, of silanes with silica's OH and of water with Al–CH₃, with zero-point terms added, r²SCAN+rVV10 was off by 0.27 eV on average (31% of their mean size), and too low in 2. On the same structures the error was 0.26 eV (30%) in HSE06-D3(BJ), 0.28 eV (33%) in rev-vdW-DF2, 0.48 eV (56%) in RPBE. Of 5 differences over 0.3 eV between those cases, r²SCAN+rVV10 had the right sign in 3, and was off by 0.45 eV (55%) on average. One reference was measured in supercritical CO₂, and one is our slope through two measured rates. No barrier of a metal precursor, or on a nitride, was checked. As a rough test of energies, one molecule's ligand exchanges in r²SCAN+rVV10 released this share of a whole cycle's measured heat, which includes the film's condensation: 72% for Al₂O₃. RPBE has no dispersion term, so can put a state that dispersion binds, as it does a large adsorbed molecule, far too high. The methods' agreement is therefore also counted without it."}, {"for": ["Si", "Ti"], "about": "Plane-wave PAW DFT on slabs in the DFT code, with no zero-point terms. A learned potential proposed the structures, r²SCAN+rVV10 converged them, and any other method is a single point on those. This sort of step missed our check against measurements. Against 4 measured apparent activation energies, of silanes with silica's OH and of water with Al–CH₃, with zero-point terms added, r²SCAN+rVV10 was off by 0.27 eV on average (31% of their mean size), and too low in 2. On the same structures the error was 0.26 eV (30%) in HSE06-D3(BJ), 0.28 eV (33%) in rev-vdW-DF2, 0.48 eV (56%) in RPBE. Of 5 differences over 0.3 eV between those cases, r²SCAN+rVV10 had the right sign in 3, and was off by 0.45 eV (55%) on average. One reference was measured in supercritical CO₂, and one is our slope through two measured rates. No barrier of a metal precursor, or on a nitride, was checked. As a rough test of energies, one molecule's ligand exchanges in r²SCAN+rVV10 released this share of a whole cycle's measured heat, which includes the film's condensation: 72% for Al₂O₃. RPBE has no dispersion term, so can put a state that dispersion binds, as it does a large adsorbed molecule, far too high. The methods' agreement is therefore also counted without it. A value “on a cluster” is a hybrid's on the slab, corrected to the named method on a cluster that is cut from it, and so isn't independent of that hybrid's."}], "members": [{"member": "Hf", "r²SCAN+rVV10": 0.87, "HSE06-D3(BJ)": 0.91, "rev-vdW-DF2": 0.81, "RPBE": 0.78, "ωB97M-V": 0.97}, {"member": "Si", "note": "Its value was withheld."}, {"member": "Ti", "r²SCAN+rVV10": 0.73, "CCSD(T) on a cluster": 0.81, "HSE06-D3(BJ)": 0.7, "rev-vdW-DF2": 0.69, "RPBE": 0.63, "ωB97M-V on a cluster": 0.81}, {"member": "Zr", "r²SCAN+rVV10": 0.86, "HSE06-D3(BJ)": 0.89, "rev-vdW-DF2": 0.79, "RPBE": 0.76, "ωB97M-V": 0.95}], "agreement": {"margin": 0.03, "all methods but RPBE and CCSD(T) on a cluster and ωB97M-V on a cluster": {"on_each_member's_sign": {"agree": 3, "disagree": 0}, "on_each_pair's_order": {"agree": 2, "disagree": 0, "too_close_to_tell": 1}}, "all methods": {"on_each_member's_sign": {"agree": 3, "disagree": 0}, "on_each_pair's_order": {"agree": 2, "disagree": 0, "too_close_to_tell": 1}}, "HSE06-D3(BJ) against r²SCAN+rVV10": {"on_each_member's_sign": {"agree": 3, "disagree": 0}, "on_each_pair's_order": {"agree": 2, "disagree": 0, "too_close_to_tell": 1}, "mean_difference": 0.0133, "mean_absolute_difference_as_percent_of_the_mean_size": 4.1, "mean_absolute_difference_in_changes_between_members_as_percent_of_their_mean_size": 50.0}, "rev-vdW-DF2 against r²SCAN+rVV10": {"on_each_member's_sign": {"agree": 3, "disagree": 0}, "on_each_pair's_order": {"agree": 2, "disagree": 0, "too_close_to_tell": 1}, "mean_difference": -0.0567, "mean_absolute_difference_as_percent_of_the_mean_size": 6.9, "mean_absolute_difference_in_changes_between_members_as_percent_of_their_mean_size": 21.4}, "ωB97M-V against r²SCAN+rVV10": {"on_each_member's_sign": {"agree": 2, "disagree": 0}, "on_each_pair's_order": {"agree": 0, "disagree": 0, "too_close_to_tell": 1}, "mean_difference": 0.095, "mean_absolute_difference_as_percent_of_the_mean_size": 11.0, "mean_absolute_difference_in_changes_between_members_as_percent_of_their_mean_size": null}, "RPBE against r²SCAN+rVV10": {"on_each_member's_sign": {"agree": 3, "disagree": 0}, "on_each_pair's_order": {"agree": 2, "disagree": 0, "too_close_to_tell": 1}, "mean_difference": -0.0967, "mean_absolute_difference_as_percent_of_the_mean_size": 11.8, "mean_absolute_difference_in_changes_between_members_as_percent_of_their_mean_size": 7.1}}}, {"quantity": "the largest rise on the whole way from the reactants to the products, any desorption included, in eV", "methods_and_checks": [{"for": ["Hf", "Zr"], "about": "Plane-wave PAW DFT on slabs in the DFT code, with no zero-point terms. A learned potential proposed the structures, r²SCAN+rVV10 converged them, and any other method is a single point on those. This sort of step missed our check against measurements. Against 4 measured apparent activation energies, of silanes with silica's OH and of water with Al–CH₃, with zero-point terms added, r²SCAN+rVV10 was off by 0.27 eV on average (31% of their mean size), and too low in 2. On the same structures the error was 0.26 eV (30%) in HSE06-D3(BJ), 0.28 eV (33%) in rev-vdW-DF2, 0.48 eV (56%) in RPBE. Of 5 differences over 0.3 eV between those cases, r²SCAN+rVV10 had the right sign in 3, and was off by 0.45 eV (55%) on average. One reference was measured in supercritical CO₂, and one is our slope through two measured rates. No barrier of a metal precursor, or on a nitride, was checked. As a rough test of energies, one molecule's ligand exchanges in r²SCAN+rVV10 released this share of a whole cycle's measured heat, which includes the film's condensation: 72% for Al₂O₃. RPBE has no dispersion term, so can put a state that dispersion binds, as it does a large adsorbed molecule, far too high. The methods' agreement is therefore also counted without it."}, {"for": ["Si", "Ti"], "about": "Plane-wave PAW DFT on slabs in the DFT code, with no zero-point terms. A learned potential proposed the structures, r²SCAN+rVV10 converged them, and any other method is a single point on those. This sort of step missed our check against measurements. Against 4 measured apparent activation energies, of silanes with silica's OH and of water with Al–CH₃, with zero-point terms added, r²SCAN+rVV10 was off by 0.27 eV on average (31% of their mean size), and too low in 2. On the same structures the error was 0.26 eV (30%) in HSE06-D3(BJ), 0.28 eV (33%) in rev-vdW-DF2, 0.48 eV (56%) in RPBE. Of 5 differences over 0.3 eV between those cases, r²SCAN+rVV10 had the right sign in 3, and was off by 0.45 eV (55%) on average. One reference was measured in supercritical CO₂, and one is our slope through two measured rates. No barrier of a metal precursor, or on a nitride, was checked. As a rough test of energies, one molecule's ligand exchanges in r²SCAN+rVV10 released this share of a whole cycle's measured heat, which includes the film's condensation: 72% for Al₂O₃. RPBE has no dispersion term, so can put a state that dispersion binds, as it does a large adsorbed molecule, far too high. The methods' agreement is therefore also counted without it. A value “on a cluster” is a hybrid's on the slab, corrected to the named method on a cluster that is cut from it, and so isn't independent of that hybrid's."}], "members": [{"member": "Hf", "r²SCAN+rVV10": 0.96, "HSE06-D3(BJ)": 0.95, "rev-vdW-DF2": 0.83, "RPBE": 0.78, "ωB97M-V": 1.0}, {"member": "Si", "note": "Its value was withheld."}, {"member": "Ti", "r²SCAN+rVV10": 0.73, "CCSD(T) on a cluster": 0.81, "HSE06-D3(BJ)": 0.7, "rev-vdW-DF2": 0.69, "RPBE": 0.83, "ωB97M-V on a cluster": 0.81}, {"member": "Zr", "r²SCAN+rVV10": 0.94, "HSE06-D3(BJ)": 0.91, "rev-vdW-DF2": 0.81, "RPBE": 0.76, "ωB97M-V": 0.95}], "agreement": {"margin": 0.03, "all methods but RPBE and CCSD(T) on a cluster and ωB97M-V on a cluster": {"on_each_member's_sign": {"agree": 3, "disagree": 0}, "on_each_pair's_order": {"agree": 2, "disagree": 0, "too_close_to_tell": 1}}, "all methods": {"on_each_member's_sign": {"agree": 3, "disagree": 0}, "on_each_pair's_order": {"agree": 0, "disagree": 2, "too_close_to_tell": 1}}, "HSE06-D3(BJ) against r²SCAN+rVV10": {"on_each_member's_sign": {"agree": 3, "disagree": 0}, "on_each_pair's_order": {"agree": 2, "disagree": 0, "too_close_to_tell": 1}, "mean_difference": -0.0233, "mean_absolute_difference_as_percent_of_the_mean_size": 2.7, "mean_absolute_difference_in_changes_between_members_as_percent_of_their_mean_size": 8.7}, "rev-vdW-DF2 against r²SCAN+rVV10": {"on_each_member's_sign": {"agree": 3, "disagree": 0}, "on_each_pair's_order": {"agree": 2, "disagree": 0, "too_close_to_tell": 1}, "mean_difference": -0.1, "mean_absolute_difference_as_percent_of_the_mean_size": 11.4, "mean_absolute_difference_in_changes_between_members_as_percent_of_their_mean_size": 39.1}, "ωB97M-V against r²SCAN+rVV10": {"on_each_member's_sign": {"agree": 2, "disagree": 0}, "on_each_pair's_order": {"agree": 0, "disagree": 0, "too_close_to_tell": 1}, "mean_difference": 0.025, "mean_absolute_difference_as_percent_of_the_mean_size": 2.6, "mean_absolute_difference_in_changes_between_members_as_percent_of_their_mean_size": null}, "RPBE against r²SCAN+rVV10": {"on_each_member's_sign": {"agree": 3, "disagree": 0}, "on_each_pair's_order": {"agree": 0, "disagree": 2, "too_close_to_tell": 1}, "mean_difference": -0.0867, "mean_absolute_difference_as_percent_of_the_mean_size": 17.5, "mean_absolute_difference_in_changes_between_members_as_percent_of_their_mean_size": 121.7}}}, {"quantity": "the saddle's energy from the gas, in eV", "methods_and_checks": [{"for": ["Hf", "Zr"], "about": "Plane-wave PAW DFT on slabs in the DFT code, with no zero-point terms. A learned potential proposed the structures, r²SCAN+rVV10 converged them, and any other method is a single point on those. This sort of step missed our check against measurements. Against 4 measured apparent activation energies, of silanes with silica's OH and of water with Al–CH₃, with zero-point terms added, r²SCAN+rVV10 was off by 0.27 eV on average (31% of their mean size), and too low in 2. On the same structures the error was 0.26 eV (30%) in HSE06-D3(BJ), 0.28 eV (33%) in rev-vdW-DF2, 0.48 eV (56%) in RPBE. Of 5 differences over 0.3 eV between those cases, r²SCAN+rVV10 had the right sign in 3, and was off by 0.45 eV (55%) on average. One reference was measured in supercritical CO₂, and one is our slope through two measured rates. No barrier of a metal precursor, or on a nitride, was checked. As a rough test of energies, one molecule's ligand exchanges in r²SCAN+rVV10 released this share of a whole cycle's measured heat, which includes the film's condensation: 72% for Al₂O₃. RPBE has no dispersion term, so can put a state that dispersion binds, as it does a large adsorbed molecule, far too high. The methods' agreement is therefore also counted without it."}, {"for": ["Si", "Ti"], "about": "Plane-wave PAW DFT on slabs in the DFT code, with no zero-point terms. A learned potential proposed the structures, r²SCAN+rVV10 converged them, and any other method is a single point on those. This sort of step missed our check against measurements. Against 4 measured apparent activation energies, of silanes with silica's OH and of water with Al–CH₃, with zero-point terms added, r²SCAN+rVV10 was off by 0.27 eV on average (31% of their mean size), and too low in 2. On the same structures the error was 0.26 eV (30%) in HSE06-D3(BJ), 0.28 eV (33%) in rev-vdW-DF2, 0.48 eV (56%) in RPBE. Of 5 differences over 0.3 eV between those cases, r²SCAN+rVV10 had the right sign in 3, and was off by 0.45 eV (55%) on average. One reference was measured in supercritical CO₂, and one is our slope through two measured rates. No barrier of a metal precursor, or on a nitride, was checked. As a rough test of energies, one molecule's ligand exchanges in r²SCAN+rVV10 released this share of a whole cycle's measured heat, which includes the film's condensation: 72% for Al₂O₃. RPBE has no dispersion term, so can put a state that dispersion binds, as it does a large adsorbed molecule, far too high. The methods' agreement is therefore also counted without it. A value “on a cluster” is a hybrid's on the slab, corrected to the named method on a cluster that is cut from it, and so isn't independent of that hybrid's."}], "members": [{"member": "Hf", "r²SCAN+rVV10": -0.79, "HSE06-D3(BJ)": -0.86, "rev-vdW-DF2": -0.61, "RPBE": 0.65, "ωB97M-V": -0.9}, {"member": "Si", "r²SCAN+rVV10": -0.15, "CCSD(T) on a cluster": -0.14, "HSE06-D3(BJ)": -0.27, "rev-vdW-DF2": -0.09, "RPBE": 1.11, "ωB97M-V": -0.27}, {"member": "Ti", "r²SCAN+rVV10": -0.46, "CCSD(T) on a cluster": -0.5, "HSE06-D3(BJ)": -0.59, "rev-vdW-DF2": -0.36, "RPBE": 0.83, "ωB97M-V on a cluster": -0.52}, {"member": "Zr", "r²SCAN+rVV10": -0.77, "HSE06-D3(BJ)": -0.85, "rev-vdW-DF2": -0.61, "RPBE": 0.65, "ωB97M-V": -0.89}], "agreement": {"margin": 0.03, "all methods but RPBE and CCSD(T) on a cluster and ωB97M-V on a cluster": {"on_each_member's_sign": {"agree": 4, "disagree": 0}, "on_each_pair's_order": {"agree": 5, "disagree": 0, "too_close_to_tell": 1}}, "all methods": {"on_each_member's_sign": {"agree": 0, "disagree": 4}, "on_each_pair's_order": {"agree": 5, "disagree": 0, "too_close_to_tell": 1}}, "HSE06-D3(BJ) against r²SCAN+rVV10": {"on_each_member's_sign": {"agree": 4, "disagree": 0}, "on_each_pair's_order": {"agree": 5, "disagree": 0, "too_close_to_tell": 1}, "mean_difference": -0.1, "mean_absolute_difference_as_percent_of_the_mean_size": 18.4, "mean_absolute_difference_in_changes_between_members_as_percent_of_their_mean_size": 9.9}, "rev-vdW-DF2 against r²SCAN+rVV10": {"on_each_member's_sign": {"agree": 4, "disagree": 0}, "on_each_pair's_order": {"agree": 5, "disagree": 0, "too_close_to_tell": 1}, "mean_difference": 0.125, "mean_absolute_difference_as_percent_of_the_mean_size": 23.0, "mean_absolute_difference_in_changes_between_members_as_percent_of_their_mean_size": 18.8}, "ωB97M-V against r²SCAN+rVV10": {"on_each_member's_sign": {"agree": 3, "disagree": 0}, "on_each_pair's_order": {"agree": 2, "disagree": 0, "too_close_to_tell": 1}, "mean_difference": -0.117, "mean_absolute_difference_as_percent_of_the_mean_size": 20.5, "mean_absolute_difference_in_changes_between_members_as_percent_of_their_mean_size": 1.6}, "RPBE against r²SCAN+rVV10": {"on_each_member's_sign": {"agree": 0, "disagree": 4}, "on_each_pair's_order": {"agree": 5, "disagree": 0, "too_close_to_tell": 1}, "mean_difference": 1.35, "mean_absolute_difference_as_percent_of_the_mean_size": 249.3, "mean_absolute_difference_in_changes_between_members_as_percent_of_their_mean_size": 30.0}, "CCSD(T) on a cluster against r²SCAN+rVV10": {"on_each_member's_sign": {"agree": 2, "disagree": 0}, "on_each_pair's_order": {"agree": 1, "disagree": 0}, "mean_difference": -0.015, "mean_absolute_difference_as_percent_of_the_mean_size": 8.2, "mean_absolute_difference_in_changes_between_members_as_percent_of_their_mean_size": 16.1}}}, {"quantity": "the adsorption energy, in eV", "methods_and_checks": [{"for": ["Hf", "Zr"], "about": "Plane-wave PAW DFT on slabs in the DFT code, with no zero-point terms. A learned potential proposed the structures, r²SCAN+rVV10 converged them, and any other method is a single point on those. This sort of step missed our check against measurements. Against 4 measured apparent activation energies, of silanes with silica's OH and of water with Al–CH₃, with zero-point terms added, r²SCAN+rVV10 was off by 0.27 eV on average (31% of their mean size), and too low in 2. On the same structures the error was 0.26 eV (30%) in HSE06-D3(BJ), 0.28 eV (33%) in rev-vdW-DF2, 0.48 eV (56%) in RPBE. Of 5 differences over 0.3 eV between those cases, r²SCAN+rVV10 had the right sign in 3, and was off by 0.45 eV (55%) on average. One reference was measured in supercritical CO₂, and one is our slope through two measured rates. No barrier of a metal precursor, or on a nitride, was checked. As a rough test of energies, one molecule's ligand exchanges in r²SCAN+rVV10 released this share of a whole cycle's measured heat, which includes the film's condensation: 72% for Al₂O₃. RPBE has no dispersion term, so can put a state that dispersion binds, as it does a large adsorbed molecule, far too high. The methods' agreement is therefore also counted without it."}, {"for": ["Si", "Ti"], "about": "Plane-wave PAW DFT on slabs in the DFT code, with no zero-point terms. A learned potential proposed the structures, r²SCAN+rVV10 converged them, and any other method is a single point on those. This sort of step missed our check against measurements. Against 4 measured apparent activation energies, of silanes with silica's OH and of water with Al–CH₃, with zero-point terms added, r²SCAN+rVV10 was off by 0.27 eV on average (31% of their mean size), and too low in 2. On the same structures the error was 0.26 eV (30%) in HSE06-D3(BJ), 0.28 eV (33%) in rev-vdW-DF2, 0.48 eV (56%) in RPBE. Of 5 differences over 0.3 eV between those cases, r²SCAN+rVV10 had the right sign in 3, and was off by 0.45 eV (55%) on average. One reference was measured in supercritical CO₂, and one is our slope through two measured rates. No barrier of a metal precursor, or on a nitride, was checked. As a rough test of energies, one molecule's ligand exchanges in r²SCAN+rVV10 released this share of a whole cycle's measured heat, which includes the film's condensation: 72% for Al₂O₃. RPBE has no dispersion term, so can put a state that dispersion binds, as it does a large adsorbed molecule, far too high. The methods' agreement is therefore also counted without it. A value “on a cluster” is a hybrid's on the slab, corrected to the named method on a cluster that is cut from it, and so isn't independent of that hybrid's."}], "members": [{"member": "Hf", "r²SCAN+rVV10": -1.66, "HSE06-D3(BJ)": -1.77, "rev-vdW-DF2": -1.42, "RPBE": -0.13, "ωB97M-V": -1.87}, {"member": "Si", "r²SCAN+rVV10": -0.51, "CCSD(T) on a cluster": -0.46, "HSE06-D3(BJ)": -0.6, "rev-vdW-DF2": -0.49, "RPBE": 0.85, "ωB97M-V": -0.59}, {"member": "Ti", "r²SCAN+rVV10": -1.2, "CCSD(T) on a cluster": -1.31, "HSE06-D3(BJ)": -1.28, "rev-vdW-DF2": -1.04, "RPBE": 0.19, "ωB97M-V on a cluster": -1.33}, {"member": "Zr", "r²SCAN+rVV10": -1.63, "HSE06-D3(BJ)": -1.74, "rev-vdW-DF2": -1.4, "RPBE": -0.11, "ωB97M-V": -1.84}], "agreement": {"margin": 0.03, "all methods but RPBE and CCSD(T) on a cluster and ωB97M-V on a cluster": {"on_each_member's_sign": {"agree": 4, "disagree": 0}, "on_each_pair's_order": {"agree": 5, "disagree": 0, "too_close_to_tell": 1}}, "all methods": {"on_each_member's_sign": {"agree": 2, "disagree": 2}, "on_each_pair's_order": {"agree": 5, "disagree": 0, "too_close_to_tell": 1}}, "HSE06-D3(BJ) against r²SCAN+rVV10": {"on_each_member's_sign": {"agree": 4, "disagree": 0}, "on_each_pair's_order": {"agree": 5, "disagree": 0, "too_close_to_tell": 1}, "mean_difference": -0.0975, "mean_absolute_difference_as_percent_of_the_mean_size": 7.8, "mean_absolute_difference_in_changes_between_members_as_percent_of_their_mean_size": 2.8}, "rev-vdW-DF2 against r²SCAN+rVV10": {"on_each_member's_sign": {"agree": 4, "disagree": 0}, "on_each_pair's_order": {"agree": 5, "disagree": 0, "too_close_to_tell": 1}, "mean_difference": 0.162, "mean_absolute_difference_as_percent_of_the_mean_size": 13.0, "mean_absolute_difference_in_changes_between_members_as_percent_of_their_mean_size": 18.8}, "ωB97M-V against r²SCAN+rVV10": {"on_each_member's_sign": {"agree": 3, "disagree": 0}, "on_each_pair's_order": {"agree": 2, "disagree": 0, "too_close_to_tell": 1}, "mean_difference": -0.167, "mean_absolute_difference_as_percent_of_the_mean_size": 13.2, "mean_absolute_difference_in_changes_between_members_as_percent_of_their_mean_size": 11.3}, "RPBE against r²SCAN+rVV10": {"on_each_member's_sign": {"agree": 2, "disagree": 2}, "on_each_pair's_order": {"agree": 5, "disagree": 0, "too_close_to_tell": 1}, "mean_difference": 1.45, "mean_absolute_difference_as_percent_of_the_mean_size": 116.0, "mean_absolute_difference_in_changes_between_members_as_percent_of_their_mean_size": 16.5}, "CCSD(T) on a cluster against r²SCAN+rVV10": {"on_each_member's_sign": {"agree": 2, "disagree": 0}, "on_each_pair's_order": {"agree": 1, "disagree": 0}, "mean_difference": -0.03, "mean_absolute_difference_as_percent_of_the_mean_size": 9.4, "mean_absolute_difference_in_changes_between_members_as_percent_of_their_mean_size": 23.2}}}, {"quantity": "the reaction energy, in eV", "methods_and_checks": [{"for": ["Hf", "Zr"], "about": "Plane-wave PAW DFT on slabs in the DFT code, with no zero-point terms. A learned potential proposed the structures, r²SCAN+rVV10 converged them, and any other method is a single point on those. This sort of step missed our check against measurements. Against 4 measured apparent activation energies, of silanes with silica's OH and of water with Al–CH₃, with zero-point terms added, r²SCAN+rVV10 was off by 0.27 eV on average (31% of their mean size), and too low in 2. On the same structures the error was 0.26 eV (30%) in HSE06-D3(BJ), 0.28 eV (33%) in rev-vdW-DF2, 0.48 eV (56%) in RPBE. Of 5 differences over 0.3 eV between those cases, r²SCAN+rVV10 had the right sign in 3, and was off by 0.45 eV (55%) on average. One reference was measured in supercritical CO₂, and one is our slope through two measured rates. No barrier of a metal precursor, or on a nitride, was checked. As a rough test of energies, one molecule's ligand exchanges in r²SCAN+rVV10 released this share of a whole cycle's measured heat, which includes the film's condensation: 72% for Al₂O₃. RPBE has no dispersion term, so can put a state that dispersion binds, as it does a large adsorbed molecule, far too high. The methods' agreement is therefore also counted without it."}, {"for": ["Si", "Ti"], "about": "Plane-wave PAW DFT on slabs in the DFT code, with no zero-point terms. A learned potential proposed the structures, r²SCAN+rVV10 converged them, and any other method is a single point on those. This sort of step missed our check against measurements. Against 4 measured apparent activation energies, of silanes with silica's OH and of water with Al–CH₃, with zero-point terms added, r²SCAN+rVV10 was off by 0.27 eV on average (31% of their mean size), and too low in 2. On the same structures the error was 0.26 eV (30%) in HSE06-D3(BJ), 0.28 eV (33%) in rev-vdW-DF2, 0.48 eV (56%) in RPBE. Of 5 differences over 0.3 eV between those cases, r²SCAN+rVV10 had the right sign in 3, and was off by 0.45 eV (55%) on average. One reference was measured in supercritical CO₂, and one is our slope through two measured rates. No barrier of a metal precursor, or on a nitride, was checked. As a rough test of energies, one molecule's ligand exchanges in r²SCAN+rVV10 released this share of a whole cycle's measured heat, which includes the film's condensation: 72% for Al₂O₃. RPBE has no dispersion term, so can put a state that dispersion binds, as it does a large adsorbed molecule, far too high. The methods' agreement is therefore also counted without it. A value “on a cluster” is a hybrid's on the slab, corrected to the named method on a cluster that is cut from it, and so isn't independent of that hybrid's."}], "members": [{"member": "Hf", "r²SCAN+rVV10": -0.7, "HSE06-D3(BJ)": -0.82, "rev-vdW-DF2": -0.58, "RPBE": 0.36, "ωB97M-V": -0.87}, {"member": "Si", "r²SCAN+rVV10": -0.6, "CCSD(T) on a cluster": -0.74, "HSE06-D3(BJ)": -0.71, "rev-vdW-DF2": -0.53, "RPBE": 0.22, "ωB97M-V": -0.71}, {"member": "Ti", "r²SCAN+rVV10": -0.49, "CCSD(T) on a cluster": -0.77, "HSE06-D3(BJ)": -0.7, "rev-vdW-DF2": -0.45, "RPBE": 0.21, "ωB97M-V on a cluster": -0.77}, {"member": "Zr", "r²SCAN+rVV10": -0.69, "HSE06-D3(BJ)": -0.83, "rev-vdW-DF2": -0.59, "RPBE": 0.36, "ωB97M-V": -0.89}], "agreement": {"margin": 0.03, "all methods but RPBE and CCSD(T) on a cluster and ωB97M-V on a cluster": {"on_each_member's_sign": {"agree": 4, "disagree": 0}, "on_each_pair's_order": {"agree": 4, "disagree": 0, "too_close_to_tell": 2}}, "all methods": {"on_each_member's_sign": {"agree": 0, "disagree": 4}, "on_each_pair's_order": {"agree": 0, "disagree": 4, "too_close_to_tell": 2}}, "HSE06-D3(BJ) against r²SCAN+rVV10": {"on_each_member's_sign": {"agree": 4, "disagree": 0}, "on_each_pair's_order": {"agree": 4, "disagree": 0, "too_close_to_tell": 2}, "mean_difference": -0.145, "mean_absolute_difference_as_percent_of_the_mean_size": 23.4, "mean_absolute_difference_in_changes_between_members_as_percent_of_their_mean_size": 44.4}, "rev-vdW-DF2 against r²SCAN+rVV10": {"on_each_member's_sign": {"agree": 4, "disagree": 0}, "on_each_pair's_order": {"agree": 5, "disagree": 0, "too_close_to_tell": 1}, "mean_difference": 0.0825, "mean_absolute_difference_as_percent_of_the_mean_size": 13.3, "mean_absolute_difference_in_changes_between_members_as_percent_of_their_mean_size": 37.5}, "ωB97M-V against r²SCAN+rVV10": {"on_each_member's_sign": {"agree": 3, "disagree": 0}, "on_each_pair's_order": {"agree": 2, "disagree": 0, "too_close_to_tell": 1}, "mean_difference": -0.16, "mean_absolute_difference_as_percent_of_the_mean_size": 24.1, "mean_absolute_difference_in_changes_between_members_as_percent_of_their_mean_size": 90.0}, "RPBE against r²SCAN+rVV10": {"on_each_member's_sign": {"agree": 0, "disagree": 4}, "on_each_pair's_order": {"agree": 0, "disagree": 4, "too_close_to_tell": 2}, "mean_difference": 0.907, "mean_absolute_difference_as_percent_of_the_mean_size": 146.4, "mean_absolute_difference_in_changes_between_members_as_percent_of_their_mean_size": 181.9}, "CCSD(T) on a cluster against r²SCAN+rVV10": {"on_each_member's_sign": {"agree": 2, "disagree": 0}, "on_each_pair's_order": {"agree": 0, "disagree": 0, "too_close_to_tell": 1}, "mean_difference": -0.21, "mean_absolute_difference_as_percent_of_the_mean_size": 38.5, "mean_absolute_difference_in_changes_between_members_as_percent_of_their_mean_size": 127.3}}}]}